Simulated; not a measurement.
{"formula": "AuBr", "space_group": "P4_2/ncm", "property": "electronic permittivity and Born charges", "method": {"name": "HSE06 perturbation theory, with the ions held, on the structure from r²SCAN+rVV10", "program": "dft", "known_error": "In our tests of HSE06 on 19 crystals without moments, the electronic permittivity was typically 2% from the measured one, and at worst 35% too low."}, "notes": ["The indices and the reflectance, at normal incidence, hold well below the gap and above the vibrations, and the polarisability is by Clausius and Mossotti's relation. A single permittivity is a mean over directions, and the single index and the reflectance follow from the mean electronic permittivity. The principal indices are listed lowest first, and the birefringence is their spread.", "Tensors have x along a and y in the plane of a and b, and a Born tensor is that of the atom at its site's listed position, with a row for each direction of the field.", "The structure's stability wasn't tested in HSE06.", "The values leave out spin–orbit coupling.", "The remaining notes are on the crystal's structure and ground state.", "In our tests on compounds of Rh, Ir, Pd, Pt or Au with oxygen or a halogen, the gap in r²SCAN+rVV10 was typically 30 to 50% narrower than HSE06's, which may itself be too wide."], "caution": "Some of these results are doubtful; see the notes after them.", "values": {"electronic_permittivity": 5.36, "refractive_index": 2.32, "principal_refractive_indices": [2.115, 2.41, 2.41], "birefringence": 0.295, "reflectance_below_the_gap": 0.157, "electronic_polarisability_Å3_per_formula_unit": 7.7, "electronic_permittivity_tensor": [[5.81, 0, 0], [0, 5.81, 0], [0, 0, 4.47]], "born_charges_e": [{"site": "Au", "mean": 0.81, "tensor": [[0.8, 0.09, 0.41], [0.09, 0.8, 0.41], [0.28, 0.28, 0.85]]}, {"site": "Br", "mean": -0.81, "tensor": [[-0.8, 0.04, 0], [0.04, -0.8, 0], [0, 0, -0.85]]}]}, "structure": {"origin_choice": 2, "cell": {"a": 4.156, "c": 12.6}, "sites": [["Au", "4c", 0, 0, 0.5], ["Br", "4e", 0.25, 0.25, 0.1584]], "relaxed_in": "r²SCAN+rVV10", "starting_structure": "a measured one from the Crystallography Open Database"}, "ground_state": {"method": "r²SCAN+rVV10", "program": "dft", "energy_above_hull_meV_per_atom": 8, "magnetic_order": "none"}, "notes_on_the_results": {"notes": ["Those differ slightly, which adds to the error of any difference between the runs, and can by itself fail a check.", "The field's first k-mesh was too coarse, so HSE06's response is from a finer one.", "The remaining notes are on the crystal's structure and ground state.", "An estimate puts this formula's other structure higher. It rests on a stored DFT result in the DFT code's r²SCAN+D4, shifted by a fit to the scale of the DFT code's r²SCAN+rVV10. Only the shift depends on a structure that a learned potential relaxed."]}, "run_times": {"this_property": ["HSE06 single point (8 atoms, 18 k-points): 14 s on 16 vCPUs (Intel Xeon).", "HSE06 DFPT permittivity and Born charges with their ground state (8 atoms, 18 k-points): 3.3 min on 16 vCPUs (Intel Xeon).", "r²SCAN DFPT permittivity and Born charges with their ground state (8 atoms, 18 k-points): 1.9 min on 4 vCPUs (Intel Xeon).", "r²SCAN DFPT permittivity and Born charges with their ground state (8 atoms, 100 k-points, further k-points of its own for the field's response): 18 s on 16 vCPUs (AMD EPYC).", "HSE06 DFPT permittivity and Born charges with their ground state (8 atoms, 147 k-points, further k-points of its own for the field's response): 2.7 min on 32 vCPUs (Intel Xeon).", "Together these used 2.6 vCPU-hours."]}}